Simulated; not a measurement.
{"formula": "ZnScCrS4", "space_group": "Imma", "property": "Bader charges", "method": {"name": "r²SCAN, with Bader's analysis of the density", "program": "our DFT code", "known_error": "In our tests on over 100 crystals, our DFT code's and VASP's mean charges of an element differed by 0.01 e in the median, and by about 0.3 e at most, in perchlorates, where our DFT code's match a calculation with all the electrons."}, "notes": ["Sites are numbered by element in the order of the structure's list, and are given only where an element's atoms differ by 0.05 e or more.", "A Bader charge is not an oxidation state: in a salt it's usually smaller, and in an alloy it also counts how the atoms share the space.", "Our own script averages the atoms' charges, and gives any maximum of the density on a bond between two like atoms of a non-metal or metalloid to those atoms.", "The remaining notes are on the crystal's structure and ground state.", "r²SCAN can choose the wrong magnetic order, or give one to a crystal that really has none."], "caution": "The crystal's structure or ground state is in some doubt; see the notes after the results.", "structure": {"cell": {"a": 7.238, "b": 7.263, "c": 10.244}, "sites": [["Zn", "4e", 0, 0.25, 0.6281], ["Sc", "4c", 0.25, 0.25, 0.25], ["Cr", "4a", 0, 0, 0], ["S", "8h", 0, 0.0058, 0.237], ["S", "8i", 0.2279, 0.25, 0.9999]], "relaxed_in": "r²SCAN", "starting_structure": "a calculated one from the Alexandria database"}, "values": {"mean_charges_e": {"Zn": 1.0, "Sc": 1.88, "Cr": 1.44, "S": -1.08}, "charges_of_unlike_sites_e": {"S1": -1.12, "S2": -1.04}, "mean_basin_volumes_Å3": {"Zn": 13.5, "Sc": 9.8, "Cr": 9.9, "S": 25.4}}, "ground_state": {"method": "r²SCAN", "program": "our DFT code", "energy_above_hull_meV_per_atom": 30, "magnetic_order": "antiferromagnetic"}, "notes_on_the_results": {"notes": ["The remaining notes are on the crystal's structure and ground state.", "Without a U, the gap in r²SCAN of a compound with moments on an open d shell can be several times too narrow."]}, "run_times": {"this_property": ["Our DFT code, r²SCAN single point with Bader charges (28 atoms, 72 k-points, spin-polarised): 42 s on 16 vCPUs (AMD EPYC)."]}}